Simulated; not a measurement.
{"material": "amorphous SiO₂/largely crystalline HfO₂ with an oxide layer of 75% Gd and 25% V", "family": "dipole layers between amorphous silica and largely crystalline hafnia", "design": {"dopant": "V", "codopant": "Gd", "share": 75}, "added_cations_1e14_per_cm2": {"Gd": 5.44, "V": 1.81}, "method": "Learned potentials made this structure. NEP89 quenched the two films, and PET-MAD relaxed them, and then, with every mass set to 25 u, melted the middle of the stack at 5000 K, held it at 3200 K for 4.5 ps, cooled it to 1400 K in 9 ps and then to 100 K, and relaxed it. r²SCAN in VASP at 420 eV (PAW, Γ point, dipole correction) then relaxed it for up to 12 steps, towards 0.12 eV/Å. Atoms tagged 0 stayed where the potentials put them, and those tagged 2 moved as one body. A threshold shift is the vacuum step of a blank, which is the same stack with a layer of HfO₂, less this stack's. The learned potential is poor for open 4f shells, so it melted Y in place of Gd, and only the DFT relaxation tells the two apart. There Gd is trivalent, with its 4f electrons held in the core, so their levels are left out of the gap. Our DFT code has no PAW file of Eu, Gd or Yb with 4f in the core, so VASP calculated these cells. The undoped ones are our DFT code's.", "check_against_measurements": "This method missed its check: for six elements, differences between mean shifts were 0.32 V off, where 0.25 was allowed and predicting no change gives 0.44. That supports a large change's direction, and not its size. The other quantities are unchecked. Measured with Gd alone, in other stacks: about −0.35 V from a cap of unknown dose, though +0.11 V without the gate's silicon overlayer (Caraveo-Frescas et al., Applied Physics Letters, 2012). No measured shift was compared for V.", "limits": "There is no silicon channel, gate metal or fixed charge, and the layer was put at the interface by hand. The potentials have no explicit long-range electrostatics. PET-MAD's energies favour large dipoles more than r²SCAN's do, so it probably exaggerates differences between layers. The slab's free faces can set its gap. The melt's height is fixed by an assumed volume for each oxide, which the added thickness mostly repeats.", "note": "This is one small glass. Its step scatters from glass to glass by 0.6 to 1.2 V, depending on the layer, so only the mean of many is a prediction. A state's shares are of its weight inside VASP's PAW spheres, and another division would give other shares.", "zero_of_the_shifts": "The blank only adds HfO₂ to HfO₂, which should shift nothing, yet its vacuum step lies 0.26 ± 0.05 V from that of the stack with no layer, for an unknown cause. So the zero of these shifts is unsure by about that much, and those from the blank were mostly more negative than the measured ones.", "threshold_shift_of_all_cells_V": {"mean": -0.349, "standard_error": 0.066, "cells": 128, "mean_from_the_stack_with_no_layer": -0.084}, "r2SCAN": {"vacuum_step_hafnia_less_silica_eV": -1.518, "slab_gap_eV": 2.119, "highest_filled_state_shares": {"O": 0.9, "Si": 0.0, "Hf": 0.06, "V": 0.01, "Gd": 0.02}, "lowest_empty_state_shares": {"O": 0.17, "Si": 0.0, "Hf": 0.02, "V": 0.78, "Gd": 0.03}, "threshold_shift_V": -0.388, "largest_force_left_eV_per_angstrom": 0.14, "dopants": {"Gd": {"effective_coordination_number": 5.44, "oxygen_bond_angstrom": 2.313, "share_of_its_oxygens_on_Si": 0.3, "share_of_its_oxygens_on_Hf": 0.7}, "V": {"effective_coordination_number": 3.93, "oxygen_bond_angstrom": 1.736, "share_of_its_oxygens_on_Si": 0.0, "share_of_its_oxygens_on_Hf": 0.62}}, "Si_O_Si_bridges": 44, "oxygens_on_one_Si": 8, "O_O_bonds": 0}, "structure_from_the_learned_potentials": {"cell_angstrom": [10.5, 10.5, 30.0], "elements": "O O O O O Si O Si O O O O Si O Si O Si O Si O O O O Si O Si Si Si O Si O O O Si O Si Si O Si Si O O Si O O Si O Si O O O O O O O Si Si O O O O Si O O O O O O Si O O Si O Hf O O O O Hf Hf O O Hf O O Hf O O Hf O Hf O O O O O Hf O Hf O O O O O O O Hf O O O Hf Hf Hf O O Hf O Hf Hf O O O Hf Hf Hf O O O O O O Hf Hf Hf O O Hf O O O O O O Hf V O O O O O O O V O O O Gd Gd O Gd Gd Gd O O Gd O", "tags": "0001011101010110011000000001011011100000001011011100110001011111101111011222212112112211212122221211222212212112211212122211112221121112111112121111111111111111111111", "positions_angstrom": [[1.98, 3.914, 8.218], [7.871, 2.614, 8.336], [5.545, 5.747, 6.84], [3.159, 9.584, 10.663], [4.013, 0.08, 6.26], [1.18, 1.178, 12.419], [2.397, 7.141, 10.924], [7.51, 5.101, 11.353], [9.98, 6.447, 5.458], [4.964, 0.539, 12.374], [4.756, 4.007, 8.607], [5.876, 2.103, 10.468], [0.583, 4.335, 8.947], [9.227, 9.167, 11.131], [3.557, 8.179, 11.335], [0.914, 9.46, 9.197], [7.845, 2.907, 6.721], [1.406, 2.794, 12.411], [2.1, 10.408, 9.784], [8.814, 4.104, 6.199], [8.344, 1.584, 5.885], [6.611, 7.559, 8.517], [1.002, 4.284, 5.804], [5.262, 9.753, 6.876], [1.362, 9.98, 6.683], [8.335, 0.04, 6.408], [10.143, 5.045, 6.298], [8.984, 0.231, 11.52], [5.351, 8.254, 6.252], [3.935, 7.77, 14.511], [1.386, 0.876, 10.836], [2.798, 0.661, 8.511], [7.397, 5.235, 12.962], [9.024, 7.669, 11.791], [2.106, 0.511, 13.513], [9.176, 7.733, 6.096], [5.084, 4.227, 7.038], [10.095, 8.07, 7.393], [2.203, 3.553, 6.63], [0.196, 9.522, 7.748], [6.27, 3.27, 6.47], [4.989, 9.603, 8.463], [2.751, 3.713, 12.41], [9.394, 0.018, 7.663], [8.883, 1.193, 10.257], [5.088, 3.569, 10.186], [2.123, 1.965, 6.325], [1.277, 6.132, 11.493], [8.165, 8.065, 13.132], [6.046, 4.78, 10.713], [6.756, 10.362, 6.747], [8.835, 9.25, 5.479], [0.001, 6.984, 12.05], [6.495, 9.872, 10.384], [10.26, 2.956, 9.12], [2.582, 0.539, 6.912], [6.294, 7.138, 6.969], [3.681, 8.25, 12.963], [7.734, 7.048, 6.288], [4.336, 7.919, 18.053], [8.41, 3.846, 10.754], [6.141, 0.683, 11.335], [3.605, 3.405, 13.757], [3.39, 1.998, 18.799], [3.691, 3.584, 11.062], [10.331, 5.324, 7.901], [2.1, 5.231, 12.606], [0.809, 5.116, 10.331], [8.78, 2.687, 9.667], [5.071, 6.597, 14.505], [3.7, 4.014, 6.221], [5.812, 8.665, 9.501], [4.141, 5.128, 19.99], [1.855, 7.301, 23.014], [5.352, 0.618, 24.542], [0.104, 0.931, 22.716], [5.352, 3.425, 24.48], [0.351, 2.447, 18.305], [8.856, 2.05, 23.009], [5.809, 8.904, 17.1], [0.24, 0.231, 19.917], [1.852, 0.618, 24.537], [6.816, 1.773, 16.759], [5.581, 9.908, 20.432], [5.356, 8.678, 24.488], [5.356, 7.302, 23.019], [10.492, 8.506, 18.307], [2.434, 9.079, 19.395], [3.606, 9.966, 24.114], [9.915, 5.97, 17.654], [0.106, 9.968, 24.112], [6.803, 6.404, 16.547], [3.604, 0.932, 22.722], [8.855, 5.865, 24.539], [5.35, 5.864, 24.542], [7.109, 8.71, 22.537], [0.286, 8.717, 20.279], [0.104, 6.184, 22.72], [6.839, 0.892, 20.028], [8.978, 6.544, 15.242], [1.853, 5.864, 24.535], [3.604, 6.185, 22.719], [1.851, 3.425, 24.475], [7.104, 6.186, 22.727], [4.269, 9.108, 15.44], [3.598, 3.454, 22.525], [0.102, 4.714, 24.104], [7.32, 8.174, 18.276], [0.104, 8.705, 22.534], [6.874, 5.23, 19.04], [0.205, 2.352, 20.272], [3.601, 4.715, 24.106], [5.353, 2.05, 23.013], [8.653, 2.07, 20.896], [1.995, 3.78, 16.823], [7.106, 9.968, 24.118], [1.613, 4.037, 20.028], [1.853, 2.05, 23.006], [7.125, 8.336, 20.329], [1.858, 8.676, 24.483], [8.853, 3.426, 24.478], [0.1, 3.456, 22.521], [0.742, 4.731, 18.311], [8.94, 7.554, 16.937], [3.494, 3.396, 20.409], [8.194, 10.026, 19.971], [7.103, 3.459, 22.527], [7.105, 0.935, 22.728], [8.856, 8.677, 24.491], [9.718, 9.235, 16.032], [4.676, 4.879, 17.204], [7.103, 4.715, 24.111], [7.766, 3.9, 20.236], [3.52, 6.996, 19.837], [8.959, 7.588, 20.839], [8.859, 0.619, 24.539], [7.28, 6.673, 14.37], [2.073, 1.8, 20.995], [8.605, 1.141, 16.426], [5.204, 2.097, 20.88], [6.944, 3.754, 16.399], [3.613, 8.708, 22.532], [7.095, 8.597, 15.554], [8.856, 7.304, 23.02], [6.333, 5.025, 17.381], [1.771, 7.318, 20.931], [7.134, 2.548, 18.852], [6.101, 0.246, 17.965], [9.581, 4.221, 19.769], [2.69, 7.038, 15.309], [3.971, 2.112, 16.216], [2.122, 6.307, 18.33], [2.632, 2.106, 17.242], [10.077, 0.699, 12.67], [6.283, 0.805, 15.139], [4.947, 7.789, 10.576], [10.232, 0.281, 17.659], [3.47, 4.878, 15.397], [7.56, 0.561, 12.301], [2.16, 8.196, 17.269], [3.526, 0.051, 20.494], [8.24, 10.181, 14.635], [5.345, 7.367, 20.848], [1.863, 0.596, 16.916], [4.111, 0.791, 14.266], [8.177, 6.563, 10.91]]}, "structure_after_r2SCAN": {"cell_angstrom": [10.5, 10.5, 30.0], "elements": "O O O O O Si O Si O O O O Si O Si O Si O Si O O O O Si O Si Si Si O Si O O O Si O Si Si O Si Si O O Si O O Si O Si O O O O O O O Si Si O O O O Si O O O O O O Si O O Si O Hf O O O O Hf Hf O O Hf O O Hf O O Hf O Hf O O O O O Hf O Hf O O O O O O O Hf O O O Hf Hf Hf O O Hf O Hf Hf O O O Hf Hf Hf O O O O O O Hf Hf Hf O O Hf O O O O O O Hf V O O O O O O O V O O O Gd Gd O Gd Gd Gd O O Gd O", "tags": "0001011101010110011000000001011011100000001011011100110001011111101111011222212112112211212122221211222212212112211212122211112221121112111112121111111111111111111111", "positions_angstrom": [[1.98, 3.914, 8.218], [7.871, 2.614, 8.336], [5.545, 5.747, 6.84], [3.152, 9.545, 10.627], [4.013, 0.08, 6.26], [1.146, 1.122, 12.392], [2.434, 7.087, 10.905], [7.524, 5.013, 11.305], [9.98, 6.447, 5.458], [4.973, 0.451, 12.268], [4.756, 4.007, 8.607], [5.877, 2.064, 10.407], [0.583, 4.335, 8.947], [9.227, 9.083, 11.021], [3.576, 8.151, 11.291], [0.914, 9.46, 9.197], [7.845, 2.907, 6.721], [1.369, 2.742, 12.421], [2.106, 10.399, 9.772], [8.814, 4.104, 6.199], [8.344, 1.584, 5.885], [6.611, 7.559, 8.517], [1.002, 4.284, 5.804], [5.262, 9.753, 6.876], [1.362, 9.98, 6.683], [8.335, 0.04, 6.408], [10.143, 5.045, 6.298], [8.981, 0.144, 11.414], [5.351, 8.254, 6.252], [3.991, 7.642, 14.406], [1.416, 0.885, 10.812], [2.798, 0.661, 8.511], [7.432, 5.134, 12.903], [9.051, 7.584, 11.69], [2.036, 0.409, 13.485], [9.176, 7.733, 6.096], [5.084, 4.227, 7.038], [10.095, 8.07, 7.393], [2.203, 3.553, 6.63], [0.196, 9.522, 7.748], [6.27, 3.27, 6.47], [4.989, 9.603, 8.463], [2.743, 3.622, 12.349], [9.394, 0.018, 7.663], [8.924, 1.121, 10.17], [5.078, 3.524, 10.157], [2.123, 1.965, 6.325], [1.314, 6.088, 11.488], [8.169, 7.983, 13.005], [6.038, 4.72, 10.71], [6.756, 10.362, 6.747], [8.835, 9.25, 5.479], [0.033, 6.948, 12.012], [6.564, 9.849, 10.311], [10.26, 2.956, 9.12], [2.582, 0.539, 6.912], [6.294, 7.138, 6.969], [3.724, 8.24, 12.911], [7.734, 7.048, 6.288], [4.484, 7.81, 17.91], [8.401, 3.737, 10.764], [6.157, 0.647, 11.253], [3.654, 3.266, 13.638], [3.516, 1.78, 18.57], [3.655, 3.502, 10.987], [10.331, 5.324, 7.901], [2.14, 5.158, 12.572], [0.816, 5.086, 10.335], [8.794, 2.632, 9.646], [5.152, 6.509, 14.38], [3.7, 4.014, 6.221], [5.827, 8.657, 9.478], [4.335, 4.917, 19.756], [2.063, 7.092, 22.737], [5.561, 0.409, 24.264], [0.313, 0.722, 22.438], [5.56, 3.216, 24.202], [0.61, 2.191, 18.074], [9.064, 1.842, 22.732], [5.908, 8.811, 16.928], [0.432, 0.023, 19.753], [2.061, 0.409, 24.259], [6.872, 1.624, 16.604], [5.873, 9.733, 20.309], [5.564, 8.469, 24.21], [5.564, 7.093, 22.741], [10.646, 8.289, 18.107], [2.553, 8.873, 19.224], [3.814, 9.758, 23.836], [10.066, 5.776, 17.427], [0.315, 9.76, 23.834], [6.959, 6.224, 16.363], [3.812, 0.724, 22.444], [9.063, 5.657, 24.262], [5.558, 5.656, 24.264], [7.317, 8.501, 22.259], [0.518, 8.52, 20.056], [0.313, 5.976, 22.442], [7.082, 0.724, 19.821], [9.071, 6.439, 15.042], [2.061, 5.656, 24.257], [3.812, 5.976, 22.442], [2.059, 3.216, 24.197], [7.312, 5.977, 22.449], [4.276, 8.955, 15.393], [3.806, 3.246, 22.247], [0.31, 4.505, 23.826], [7.417, 8.011, 18.034], [0.312, 8.496, 22.256], [7.109, 5.07, 18.849], [0.424, 2.15, 20.039], [3.809, 4.506, 23.828], [5.562, 1.842, 22.735], [8.856, 1.868, 20.628], [2.039, 3.628, 16.642], [7.314, 9.759, 23.84], [1.814, 3.824, 19.79], [2.062, 1.841, 22.728], [7.308, 8.166, 20.076], [2.066, 8.467, 24.206], [9.061, 3.218, 24.2], [0.308, 3.247, 22.243], [0.923, 4.591, 18.115], [9.067, 7.349, 16.766], [3.685, 3.19, 20.15], [8.398, 9.856, 19.532], [7.311, 3.25, 22.249], [7.313, 0.727, 22.45], [9.064, 8.468, 24.214], [9.753, 9.058, 15.876], [4.842, 4.7, 17.052], [7.311, 4.507, 23.833], [7.986, 3.726, 20.002], [3.696, 6.77, 19.582], [9.131, 7.422, 20.595], [9.068, 0.41, 24.261], [7.329, 6.59, 14.254], [2.275, 1.604, 20.746], [8.635, 0.977, 16.282], [5.383, 1.892, 20.618], [7.087, 3.576, 16.165], [3.821, 8.5, 22.254], [7.099, 8.462, 15.362], [9.064, 7.095, 22.742], [6.512, 4.832, 17.198], [1.962, 7.068, 20.683], [7.286, 2.402, 18.645], [6.157, 0.12, 17.838], [9.798, 3.989, 19.498], [2.738, 6.888, 15.138], [3.936, 1.994, 16.03], [2.309, 6.129, 18.091], [2.601, 1.882, 17.091], [10.058, 0.598, 12.583], [6.295, 0.605, 15.045], [4.978, 7.784, 10.56], [10.227, 0.041, 17.54], [3.508, 4.721, 15.297], [7.573, 0.521, 12.206], [2.289, 8.143, 17.048], [3.772, -0.155, 20.237], [8.295, 10.069, 14.462], [5.551, 7.174, 20.578], [1.95, 0.293, 16.764], [4.092, 0.615, 14.178], [8.222, 6.45, 10.828]]}, "run_times": ["melt and quench of 2 cells with the learned potential PET-MAD, 64 runs (166 atoms): 2,123 to 7,068 s each on 4 vCPUs (AMD EPYC, Intel Xeon).", "r²SCAN relaxation in VASP, 128 runs (166 atoms): 1,186 to 7,533 s each on 16 vCPUs (AMD EPYC, Intel Xeon).", "HSE06 single point in VASP, 4 runs (166 atoms): 1,596 to 2,105 s each on 16 vCPUs (AMD EPYC)."]}